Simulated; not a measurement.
{"formula": "Sr2AuRhO6", "space_group": "C2/m", "property": "altermagnetism and spin splitting", "method": {"name": "r²SCAN", "program": "our DFT code", "known_error": "Its classing of a given order agreed with a second analysis for all 137 antiferromagnets in our tests, so it is as sure as the calculated order and structure."}, "notes": ["These values belong to the calculated collinear order, which may well not be the real one, and another order would have others.", "The values leave out spin–orbit coupling.", "The remaining notes are on the crystal's structure and ground state.", "The magnetic orders were compared without spin–orbit coupling, which is strong on Rh, and can change which is lowest.", "r²SCAN can choose the wrong magnetic order, or give one to a crystal that really has none."], "caution": "The crystal's structure or ground state is in some doubt; see the notes after the results.", "values": {"is_altermagnet": false, "largest_spin_moment_within_a_sphere_μB": 0.84}, "structure": {"cell": {"a": 10.674, "b": 5.41, "c": 5.145, "beta": 111.67}, "sites": [["Sr", "4i", 0.2313, 0, 0.7111], ["Au", "2a", 0, 0, 0], ["Rh", "2d", 0, 0.5, 0.5], ["O", "4i", 0.3273, 0, 0.2266], ["O", "8j", 0.0773, 0.2467, 0.3068]], "relaxed_in": "r²SCAN", "starting_structure": "a calculated one from the Alexandria database"}, "ground_state": {"method": "r²SCAN", "program": "our DFT code", "energy_above_hull_meV_per_atom": 60, "magnetic_order": "antiferromagnetic", "kind_of_order_is_decided_in_this_method": false}, "repeats": [{"of": "an analysis of altermagnetism", "report": ["VASP calculated it again in r²SCAN, from its magnetic order and with no atom moved. The largest moment in an atom's sphere is 0.84 μB, where it was 0.84.", "Spin symmetry: it isn't an altermagnet, since a translation takes one spin's atoms to the other's, which makes the two spins' bands the same at every k-point. None of the orders that the ground state searched is one.", "VASP made no search of its own for magnetic orders."], "run_times": {"this_calculation": ["VASP, r²SCAN single point (20 atoms, 24 k-points, spin-polarised, light settings): 16 min on 4 vCPUs (AMD EPYC).", "VASP, r²SCAN single point (20 atoms, 80 k-points, spin-polarised): 8.4 min on 16 vCPUs (AMD EPYC).", "Together these used 3.3 vCPU-hours."]}}], "notes_on_the_results": {"notes": ["In the calculated order, spins are parallel out to 5.41 Å, and opposed in all of the Rh–Rh pairs at 5.98 Å and in all at 6.48 Å. The real crystal's pattern can be another.", "It isn't an altermagnet, since a translation takes one spin's atoms to the other's, which makes the two spins' bands the same at every k-point. None of the orders that were searched is one.", "The remaining notes are on the crystal's structure and ground state.", "The magnetic order is undecided, since the lowest states are too close to rank with confidence.", "The gap depends on the order: in r²SCAN and on the same k-points, another state, with a net moment of 2.0 μB per formula unit, has a gap that is 0.11 eV narrower.", "Without a U, the gap in r²SCAN of a compound with moments on an open d shell can be several times too narrow."]}}